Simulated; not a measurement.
{"defect": "one of the stack's own Si–Si bonds", "passivant": "OH", "place": "1.6 Å into the Si₀.₇₅Ge₀.₂₅ from interface 1, strained Si₀.₇₅Ge₀.₂₅(001) under SiO₂", "stack": "SiO₂ on strained Si₀.₇₅Ge₀.₂₅(001)", "series": ["the passivants of one bond (at Si89–Si104, one of the stack's own Si–Si bonds) in a stack of SiO₂ on strained Si₀.₇₅Ge₀.₂₅(001), by the passivant"], "model": "The clean cell has 208 atoms and is 10.9 × 10.9 Å in the plane. It repeats 18 Å of Si₀.₇₅Ge₀.₂₅ and 12 Å of amorphous SiO₂, with no vacuum. In the plane the Si₀.₇₅Ge₀.₂₅ has r²SCAN's lattice constant of Si (a = 5.444 Å). The alloy is ordered, but its atoms that bond to the film's anions are all Si, and so are those that bear H. Its band edges are those of a 16-atom cell of another order, which in r²SCAN lay within 0.06 eV (about 10% of the gap) of the mean of six random 64-atom ones. The film is one small, fully bonded network of about 2.2 g/cm³, which stands in for the glass. The channel's atoms with one, two and three bonds to O number 2, 5 and 2 at interface 1, and 2, 5 and 0 at interface 2. The cell has the bonds of a model of SiO₂ on Si(001). That is one of 48 networks that were annealed by switching bonds under a model of springs, with six H atoms on chosen sorts of site. The learned potential PET-MAD relaxed the lowest, and r²SCAN chose among eight for a low energy, a clean gap, a small field in the channel and a usual density. The cell was aged until 47 anneals and pushes with PET-MAD proposed nothing that r²SCAN put 0.01 eV lower. r²SCAN then relaxed its atoms and its period. A real interface has many local structures, and this is only one. The disorder of so small a cell leaves a built-in field of about 0.5 V/nm in the film, in HSE06, which shifts its levels with depth. The alloy's order has two planes of pure Si and two of half Ge in turn, which a trend with depth will follow. The three planes beside interface 2 have no Ge.", "method": "Plane-wave PAW DFT in our DFT code, with waves that fade out about a cutoff of 510 eV and end at 561, the one k-point (¼, ¼, ¼) and 0.01 eV of Gaussian smearing. The meta-GGA r²SCAN and the screened hybrid HSE06 each relaxed all the atoms, at a fixed lattice. The learned potential PET-MAD, which knows no charge, relaxed 44 starts of the bare defect and 62 with the passivant, and proposed their forms. Rough neutral single points, and then the relaxed states' orbitals, suggested which charges could be stable with the Fermi level between about -1.6 and 2.5 eV on HSE06's scale below. No charge past ±4 was tried, nor past ±2 in a cell that differs from the clean one only by an O atom or an added H. r²SCAN relaxed the likeliest forms, and any that were built by rule, with the charge +2, +1 or 0 when bare and +1, 0 or −1 with the passivant. In each charge that the bare defect or the passivated one held, it also relaxed any new form among the lowest two that another learned potential found from those forms and 32 or more distortions. For the bare and the passivated defect that search had two rounds, whose starts and forms are counted together, repeats included. The second had more and other distortions, and handed up to twice as many forms to r²SCAN. HSE06 relaxed the lowest of them, and further starts. Each charge's lowest state was then solved again with a free spin and a search for lower electronic states. A charge counts only if it stays at the defect, and its periodic images are removed by this study's own solution of Komsa and Pasquarello's model for layered dielectrics. The single points are only of the charges that HSE06 holds. So small a cell can't show a shallow level. A layer's band edges are calculated apart, in the same functional on a k-mesh, and lined up by the potential at its inner atoms. They are the bulk material's, and lack a thin layer's confinement, though a monolayer's are those of the lone sheet. A crystal's have r²SCAN's shift from spin–orbit coupling, which nothing else has, and a glass's lie in the tails of its bands. No energy has vibrations or temperature.", "known_errors": "Against 10 measured activation energies of H₂'s reaction with dangling bonds and of the H's loss, with zero-point terms, HSE06 was 0.35 eV off on average (16% of their size). That missed our marks, but beat predicting no change between like cases. The others' mean misses were: HISS 0.36 eV (17%), r²SCAN 0.39 eV (18%). At the Si and Ge of a channel, its barriers counted from H₂ in the gas were on average 0.33 eV too low (21%), and its energies to free an H atom 0.48 eV too high (18%). Some of the measured barriers count from H₂ dissolved in the oxide, which could move that first error by 0.1 eV (6%) either way. Those are all in Si, SiGe, SiC or SiO₂, and no other material's, passivant's or step's energy was checked. r²SCAN's anharmonic X–H stretches were on average 2.6% from 12 measured ones, some of them on free surfaces. That failed our check, as it did no better between like cases than predicting no change. Against 10 measured levels of dangling bonds at Si and SiC under SiO₂, HSE06 was 0.58 eV off on average (28% of the gap). That failed our check, as it did no better between like cases than predicting no change. On Si its +1/0 levels were on average 0.31 eV too low (28%), and its 0/−1 levels 0.13 eV too high (12%). On SiC those of a C adatom over a second-layer C, which may not be the measured centre, were 2.01 eV too high (62%). Against 46 measured levels of main-group defects in bulk crystals, placed in the middle of such stacks' channels, HSE06 gave a value for 43, and was 0.13 eV off on average (7% of the gap). That missed our marks, but beat predicting no change between like cases. Against 24 measured levels of transition metals placed likewise, HSE06 was 0.18 eV off on average (13% of the gap). That passed our check. Against 9 measured levels in insulators, which are less surely assigned, HSE06 gave a value for 7, and was 0.54 eV off on average (8% of the insulator's calculated gap), mostly too low. That missed our marks, but beat predicting no change between like cases. Against 36 measured valence offsets at insulators, HSE06 was 0.73 eV off on average (36% of their size), mostly too low. That missed our marks, but beat predicting no change between like cases. HSE06's isotropic hyperfine couplings were a median of 22% from 9 measured ones. That missed our marks, but beat predicting no change between like cases. A 4×4 k-mesh moved r²SCAN's formation energies of seven defects by up to 0.03 eV (about 1%) in a stack on Si that is 12 Å wide, and a Si vacancy's by 0.18 eV (about 5%) in one of 11 Å. The search for forms had one round unless the method says two, and it can miss a lower one, above all in a glass. After one round, a harder search put some charge over 0.1 eV lower in r²SCAN in 18 of 70 random defects, by 0.55 eV on average (19% of those formation energies) and up to 1.3. After two, a third round did so in 8 of 50 others, by 0.47 eV on average (23% of those formation energies) and up to 1.0. A state with fewer than two unpaired electrons had our DFT code's light search for lower electronic states, and its standard one lowered none of 180 such states. In 139 defects, VASP's r²SCAN levels on the same structures differed by 0.02 eV on average (0.8% of the first layer's HSE06 gap). In 73 cases drawn at random, a wider search from another seed found a passivated form over 0.1 eV lower in r²SCAN for 21, by up to 3.44 eV (74% of its binding energy). In 69 cases, VASP's r²SCAN binding energy on the same structures differed by 0.03 eV on average (0.5%).", "notes": ["In each charge the search preferred forms in which each group stays whole. One with other bonds can be lower.", "At a level outside the gap of Si₀.₇₅Ge₀.₂₅, one of the two charges would in time give its carrier to those bands. It stays at the defect here, since this thin cell's gap is wider or its own atoms hold it.", "With the passivant: In charge 0 it lies 0.0 Å into the Si₀.₇₅Ge₀.₂₅ from interface 1, strained Si₀.₇₅Ge₀.₂₅(001) under SiO₂.", "With the passivant: In charge −1 it lies 0.0 Å into the amorphous SiO₂ from interface 1, strained Si₀.₇₅Ge₀.₂₅(001) under SiO₂."], "conventions": "Edges, levels and orbitals count from each functional's own valence edge of Si₀.₇₅Ge₀.₂₅, where that layer comes nearest to the bare defect. A built-in field makes that edge vary with depth, which moves any energy that changes the charge. A binding energy is what it takes to remove the passivant, and a reaction energy is negative where passivation gives energy off. An energy at an edge or at mid-gap has the Fermi level there in Si₀.₇₅Ge₀.₂₅, and each defect in its lowest held charge. Atoms keep their numbers in the clean stack, added ones follow those, and z runs across the layers. Each near atom is at its periodic image nearest the defect, so a bond may cross the cell's edge. An IAO charge is an atom's charge in our DFT code's intrinsic atomic orbitals.", "band_edges_eV": {"HSE06": {"Si₀.₇₅Ge₀.₂₅": {"valence": 0.0, "conduction": 0.91}, "amorphous SiO₂": {"valence": -3.74, "conduction": 3.73}}, "HISS": {"Si₀.₇₅Ge₀.₂₅": {"valence": 0.0, "conduction": 1.17}, "amorphous SiO₂": {"valence": -4.26, "conduction": 4.28}}, "TASK": {"Si₀.₇₅Ge₀.₂₅": {"valence": 0.0, "conduction": 0.84}, "amorphous SiO₂": {"valence": -3.56, "conduction": 4.93}}, "r²SCAN": {"Si₀.₇₅Ge₀.₂₅": {"valence": 0.0, "conduction": 0.57}, "amorphous SiO₂": {"valence": -3.14, "conduction": 3.22}}, "G₀W₀ from HSE06, in the bulk crystal, on HSE06's scale, with no like correction to the defect's levels": {"known_error": "G₀W₀'s edges aren't shown to be better than the hybrids'. It has no vertex terms or vibrations, its gap of Si is 1.41 eV, or 26% over the 1.12 measured at room temperature, and a start from r²SCAN made seven crystals' gaps 6 to 15% narrower.", "Si₀.₇₅Ge₀.₂₅": {"valence": -0.55, "conduction": 0.63}}}, "binding_energy_eV": {"against a free OH radical": {"with both in charge +1": {"HSE06": 4.63, "HISS": 4.77, "r²SCAN": 4.79}, "with both in charge 0": {"HSE06": 2.21, "HISS": 2.21, "r²SCAN": 2.48}, "at the valence edge": {"HSE06": 3.51, "HISS": 3.74, "r²SCAN": 3.47}, "at mid-gap": {"HSE06": 3.05, "HISS": 3.16, "r²SCAN": 3.18}, "at the conduction edge": {"HSE06": 2.6, "HISS": 2.58, "r²SCAN": 2.9}}}, "reaction_energy_at_mid-gap_eV": {"exchanging atoms with O₂ molecules and H₂ molecules": {"HSE06": -2.66, "HISS": -2.93, "r²SCAN": -2.73}, "from H₂O, giving off 1/2 H₂": {"HSE06": -0.05, "HISS": -0.17, "r²SCAN": -0.25}}, "effect on the gap of Si₀.₇₅Ge₀.₂₅": {"bare, it is neutral across the gap; with the passivant, it has the charge +1 across the gap, as a fixed charge or an ionised donor": ["HSE06", "r²SCAN"], "bare, it is neutral across the gap; with the passivant, it has a deep level in the gap": ["HISS", "TASK"]}, "lowest_held_charges_as_the_Fermi_level_rises_through_that_gap": {"bare": {"HSE06": ["0"], "HISS": ["0"], "TASK": ["0"], "r²SCAN": ["0"]}, "passivated": {"HSE06": ["+1"], "HISS": ["+1", "−1"], "TASK": ["+1", "−1"], "r²SCAN": ["+1"]}}, "charge_transition_levels_eV": {"bare": {"+2/+1, which are never the lowest together in HSE06": {"HSE06": -0.3, "HISS": -0.19, "TASK": -0.76, "r²SCAN": -0.55}, "+2/0": {"HSE06": -0.71, "HISS": -0.61, "TASK": -1.23, "r²SCAN": -0.93}, "+1/0, which are never the lowest together in HSE06": {"HSE06": -1.12, "HISS": -1.02, "TASK": -1.71, "r²SCAN": -1.32}}, "passivated": {"+1/0, which are never the lowest together in HSE06": {"HSE06": 1.3, "HISS": 1.53, "TASK": 1.14, "r²SCAN": 0.99}, "+1/−1": {"HSE06": 0.92, "HISS": 1.17, "TASK": 0.69, "r²SCAN": 0.65}, "0/−1, which are never the lowest together in HSE06": {"HSE06": 0.53, "HISS": 0.81, "TASK": 0.24, "r²SCAN": 0.31}}}, "agreement_of_the_functionals": {"spread_of_the_binding_energy_at_mid-gap": "0.13 eV, or 4% of HSE06's binding energy", "all_give_the_reaction_with_the_elements_one_sign": true}, "bare_at_mid-gap_in_HSE06": [{"charge": "0", "net_spin_moment_mu_B": 0, "atoms": [{"atom": "Si89", "bonds_angstrom": {"O107": 1.637, "Si83": 2.313, "Si104": 2.333, "Si86": 2.338}, "bond_angles_degrees": [101.9, 103.6, 106.2, 111.6, 112.7, 119.8], "iao_charge": 0.47, "iao_charge_in_the_clean_stack": 0.47}, {"atom": "Si104", "bonds_angstrom": {"O196": 1.64, "O144": 1.649, "Si96": 2.308, "Si89": 2.333}, "bond_angles_degrees": [104.4, 107.1, 107.2, 108.5, 109.8, 119.6], "iao_charge": 1.03, "iao_charge_in_the_clean_stack": 1.03}], "distances_across_the_defect_angstrom": {"Si89–Si104": 2.33}, "largest_move_of_a_host_atom_angstrom": {"within 5 Å": 0.0, "beyond": 0.01}, "included_correction_for_periodic_images_eV": 0.0}], "passivated_in_HSE06": [{"charge": "+1", "net_spin_moment_mu_B": 0, "atoms": [{"atom": "O209", "bonds_angstrom": {"H210": 1.007, "Si104": 1.713, "Si89": 1.773}, "bond_angles_degrees": [109.3, 109.6, 127.9], "iao_charge": -0.75}, {"atom": "H210", "bonds_angstrom": {"O209": 1.007}, "iao_charge": 0.4}, {"atom": "Si89", "bonds_angstrom": {"O107": 1.621, "O209": 1.773, "Si83": 2.285, "Si86": 2.315}, "bond_angles_degrees": [91.8, 103.4, 108.8, 110.7, 119.1, 119.1], "iao_charge": 0.94, "iao_charge_in_the_clean_stack": 0.47}, {"atom": "Si104", "bonds_angstrom": {"O144": 1.616, "O196": 1.617, "O209": 1.713, "Si96": 2.274}, "bond_angles_degrees": [97.5, 103.9, 111.3, 112.2, 114.3, 115.7], "iao_charge": 1.39, "iao_charge_in_the_clean_stack": 1.03}], "distances_across_the_defect_angstrom": {"Si89–Si104": 3.13}, "new_bonds_angstrom": {"Si89–O209": 1.77, "Si104–O209": 1.71, "O209–H210": 1.01}, "broken_bonds_angstrom": {"Si89–Si104": 3.13}, "largest_move_of_a_host_atom_angstrom": {"within 5 Å": 0.57, "beyond": 0.22}, "included_correction_for_periodic_images_eV": 0.06, "near_atoms_angstrom": {"Si104": [0.4, 0.01, -0.57], "O196": [0.87, -0.76, 0.77], "O144": [-0.47, 1.33, -0.22], "O209": [1.93, 0.64, -1.02], "H210": [2.3, 1.19, -0.25], "Si96": [-0.47, -1.34, -2.18], "Si131": [1.82, -1.97, 1.33], "Ge103": [-1.77, -2.4, -0.43], "Si101": [-1.5, 2.5, -0.79], "O174": [-2.8, 0.3, 1.5], "Si105": [-3.37, -1.0, 0.68], "O191": [0.9, -3.31, 1.34], "Si89": [2.4, 1.38, -2.56], "Si125": [-0.71, -3.59, 1.48], "O179": [0.69, 0.19, 3.93], "O169": [-1.63, 1.32, 3.56], "Si122": [-0.08, 1.6, 3.87], "Si135": [-3.05, 0.84, 3.01], "O107": [3.31, 2.49, -1.81], "O201": [-1.0, -3.25, 3.04], "Si97": [3.02, 3.48, -0.53], "Si86": [0.85, 2.66, -3.71], "Si83": [3.7, -0.1, -3.71]}}, {"charge": "0", "net_spin_moment_mu_B": 1, "atoms": [{"atom": "O209", "bonds_angstrom": {"H210": 0.97, "Si104": 1.64}, "bond_angles_degrees": [114.5], "iao_charge": -0.83}, {"atom": "H210", "bonds_angstrom": {"O209": 0.97}, "iao_charge": 0.38}, {"atom": "Si89", "bonds_angstrom": {"O107": 1.639, "Si83": 2.317, "Si86": 2.325, "Si96": 2.479}, "bond_angles_degrees": [105.9, 106.1, 106.2, 109.7, 114.0, 115.1], "iao_charge": 0.57, "iao_charge_in_the_clean_stack": 0.47}, {"atom": "Si104", "bonds_angstrom": {"O196": 1.636, "O209": 1.64, "O144": 1.643, "Si96": 2.348}, "bond_angles_degrees": [95.8, 98.3, 99.2, 102.5, 125.8, 139.9], "iao_charge": 1.43, "iao_charge_in_the_clean_stack": 1.03}, {"atom": "Ge103", "bonds_angstrom": {"Si105": 2.411, "Si125": 2.434, "Ge95": 2.52}, "bond_angles_degrees": [106.1, 110.4, 118.4], "iao_charge": -0.23, "iao_charge_in_the_clean_stack": -0.24}, {"atom": "Si96", "bonds_angstrom": {"Si104": 2.348, "Si87": 2.354, "Si88": 2.378, "Si89": 2.479}, "bond_angles_degrees": [84.8, 103.8, 104.3, 111.6, 113.3, 130.4], "iao_charge": -0.11, "iao_charge_in_the_clean_stack": -0.08}], "distances_across_the_defect_angstrom": {"Si89–Si104": 3.26}, "new_bonds_angstrom": {"Si89–Si96": 2.48, "Si104–O209": 1.64, "O209–H210": 0.97}, "broken_bonds_angstrom": {"Si89–Si104": 3.26, "Si96–Ge103": 3.32}, "largest_move_of_a_host_atom_angstrom": {"within 5 Å": 1.16, "beyond": 0.39}, "hirshfeld_spins": {"Ge103": 0.43, "Si96": 0.07}, "hyperfine_couplings_MHz": [{"atom": "Ge103", "isotope": "Ge-73", "isotropic": -141.1, "principal_values": [-189.1, -117.7, -116.6]}, {"atom": "Si96", "isotope": "Si-29", "isotropic": -67.7, "principal_values": [-81.5, -63.5, -58.1]}, {"atom": "Si89", "isotope": "Si-29", "isotropic": -57.2, "principal_values": [-74.4, -48.7, -48.4]}, {"atom": "Si104", "isotope": "Si-29", "isotropic": -57.9, "principal_values": [-67.2, -54.7, -51.9]}], "included_correction_for_periodic_images_eV": 0.0}, {"charge": "−1", "net_spin_moment_mu_B": 0, "atoms": [{"atom": "O209", "bonds_angstrom": {"H210": 0.962, "Si104": 1.694}, "bond_angles_degrees": [111.7], "iao_charge": -0.85}, {"atom": "H210", "bonds_angstrom": {"O209": 0.962}, "iao_charge": 0.37}, {"atom": "Si89", "bonds_angstrom": {"O107": 1.644, "Si83": 2.313, "Si86": 2.319, "Si96": 2.382}, "bond_angles_degrees": [104.8, 105.3, 105.9, 110.7, 113.5, 116.8], "iao_charge": 0.57, "iao_charge_in_the_clean_stack": 0.47}, {"atom": "Si104", "bonds_angstrom": {"O196": 1.673, "O209": 1.694, "O144": 1.694, "Si96": 2.374, "Ge103": 2.521}, "iao_charge": 1.29, "iao_charge_in_the_clean_stack": 1.03}, {"atom": "Si96", "bonds_angstrom": {"Si87": 2.344, "Si88": 2.355, "Si104": 2.374, "Si89": 2.382}, "bond_angles_degrees": [94.9, 108.0, 108.0, 108.3, 112.1, 123.5], "iao_charge": -0.14, "iao_charge_in_the_clean_stack": -0.08}, {"atom": "Ge103", "bonds_angstrom": {"Si105": 2.372, "Si125": 2.409, "Si104": 2.521, "Ge95": 2.575}, "bond_angles_degrees": [95.0, 96.4, 106.3, 107.3, 113.3, 135.3], "iao_charge": -0.38, "iao_charge_in_the_clean_stack": -0.24}], "distances_across_the_defect_angstrom": {"Si89–Si104": 3.5}, "new_bonds_angstrom": {"Si89–Si96": 2.38, "Ge103–Si104": 2.52, "Si104–O209": 1.69, "O209–H210": 0.96}, "broken_bonds_angstrom": {"Si89–Si104": 3.5, "Si96–Ge103": 3.47}, "largest_move_of_a_host_atom_angstrom": {"within 5 Å": 1.27, "beyond": 0.43}, "localised_orbitals": [{"eV": 0.24, "spin": "both", "filling": 1.0, "share_on_the_near_atoms": 0.72, "largest_shares": {"Ge103": 0.21, "Si96": 0.19, "Si104": 0.1, "Si89": 0.06}}], "included_correction_for_periodic_images_eV": 0.05}], "hydrogen's_vibrations_in_r²SCAN": {"charge": "+1", "stretches_with_only_that_bond's_atoms_moving_per_cm": [{"bond": "O209–H210", "length_angstrom": 1.012, "with_H": {"harmonic": 2840, "anharmonic_fundamental": 2359}, "with_D": {"harmonic": 2067, "anharmonic_fundamental": 1825}}]}, "higher_forms_with_the_passivant": {"charge +1": {"r²SCAN": [{"eV_higher": 1.13, "net_spin_moment_mu_B": 0, "new_bonds_angstrom": {"Si104–O209": 1.64, "O209–H210": 0.97}, "broken_bonds_angstrom": {"Si89–Si104": 3.46}}, {"eV_higher": 1.3, "net_spin_moment_mu_B": 0, "new_bonds_angstrom": {"Si104–O209": 1.65, "O209–H210": 0.98}, "broken_bonds_angstrom": {"Si89–Si104": 3.32, "Si96–Ge103": 2.88}}]}, "charge 0": {"HSE06": [{"eV_higher": 0.05, "net_spin_moment_mu_B": 1, "new_bonds_angstrom": {"Si104–O209": 1.64, "O209–H210": 0.97}, "broken_bonds_angstrom": {"Si89–Si104": 3.2}}], "r²SCAN": [{"eV_higher": 0.04, "net_spin_moment_mu_B": 1, "new_bonds_angstrom": {"Si104–O209": 1.65, "O209–H210": 0.97}, "broken_bonds_angstrom": {"Si89–Si104": 3.21}}, {"eV_higher": 0.17, "net_spin_moment_mu_B": 1, "new_bonds_angstrom": {"Si89–Si96": 2.47, "Si104–O209": 1.67, "O209–H210": 0.97}, "broken_bonds_angstrom": {"Si89–Si104": 3.39, "Si96–Ge103": 3.28}}]}, "charge −1": {"r²SCAN": [{"eV_higher": 0.15, "net_spin_moment_mu_B": 0, "new_bonds_angstrom": {"Si89–Si96": 2.38, "Ge103–Si104": 2.5, "Si104–O209": 1.71, "O209–H210": 0.97}, "broken_bonds_angstrom": {"Si89–Si104": 3.62, "Si96–Ge103": 3.48}}, {"eV_higher": 0.25, "net_spin_moment_mu_B": 0, "new_bonds_angstrom": {"Si89–Si96": 2.37, "Ge103–Si104": 2.43, "Si125–O209": 1.73, "O209–H210": 0.97}, "broken_bonds_angstrom": {"Si89–Si104": 3.5, "Si96–Ge103": 3.61}}]}}, "run_times": ["r²SCAN relaxation in our DFT code, 16 runs (208 atoms): 37 to 334 s each on 16 vCPUs (AMD EPYC, Intel Xeon).", "search of the defect's forms with the learned potential PET-MAD, 4 runs (208 to 210 atoms): 270 to 334 s each on 16 vCPUs (AMD EPYC, Intel Xeon).", "r²SCAN single point with a search for lower states in our DFT code, 7 runs (208 atoms): 97 to 326 s each on 16 vCPUs (AMD EPYC, Intel Xeon).", "r²SCAN rough single points on the proposed forms in our DFT code, 5 runs (208 to 210 atoms): 26 to 89 s each on 16 vCPUs (AMD EPYC, AMD EPYC 9755, Intel Xeon, Intel Xeon 6975P-C).", "relaxations with a learned potential, and not DFT, 12 runs (208 to 210 atoms): 5 to 15 s each on one shared H100.", "HSE06 relaxation in our DFT code, 2 runs (208 atoms): 221 to 522 s each on 16 vCPUs (AMD EPYC, Intel Xeon).", "HSE06 single point with a search for lower states in our DFT code, 4 runs (208 to 210 atoms): 30 to 42 s each on one H100.", "HSE06 relaxation in our DFT code, 3 runs (208 atoms): 15 to 25 s each on one H200.", "HSE06 single point with a search for lower states in our DFT code, 3 runs (208 atoms): 27 to 33 s each on one H200.", "HISS single point with a search for lower states in our DFT code, 4 runs (208 atoms): 42 to 58 s each on one H200.", "TASK single point with a search for lower states in our DFT code, 4 runs (208 atoms): 90 to 202 s each on 16 vCPUs (AMD EPYC, Intel Xeon).", "r²SCAN relaxation in our DFT code, 16 runs (208 to 210 atoms): 12 to 21 s each on one H100.", "r²SCAN single point with a search for lower states in our DFT code, 3 runs (210 atoms): 12 to 17 s each on one H100.", "HSE06 relaxation in our DFT code, 4 runs (210 atoms): 16 to 27 s each on one H100.", "HISS single point with a search for lower states in our DFT code, 3 runs (210 atoms): 44 to 48 s each on one H100.", "TASK single point with a search for lower states in our DFT code, 3 runs (210 atoms): 11 to 15 s each on one H100.", "r²SCAN displacements of hydrogen in our DFT code (210 atoms): 333 s on 16 vCPUs (Intel Xeon 6975P-C)."]}